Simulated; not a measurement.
{"title": "C₂H₂(g) → C₂H₂*, at two neighbouring rebonded atoms at a step's foot (bare Si and bare Si) on otherwise H-covered Si(001)-2×1 with rebonded SB steps", "sort": "addition to dangling bonds", "process": "epitaxy on Si from the vapour, or its doping, pretreatment or contamination", "equation": "C₂H₂(g) → C₂H₂*", "surface": "H-covered Si(001)-2×1 with rebonded SB steps: a strip of the top layer, three dimers long, that repeats every eight surface spacings. The steps cross its dimer rows, and the lower terrace's first atoms are bonded to their edges. Each dangling bond bears H, except at the reacting site. The site is two neighbouring rebonded atoms at a step's foot (Si and Si), which are bare. What it costs to uncover a site isn't counted. In the equation, * marks a group on the surface.", "molecules": ["acetylene"], "series": [{"series": "addition to dangling bonds, as the face changes (reaction: C₂H₂(g) → C₂H₂*; crystal: Si; cover of the other sites: H)", "what_changes": "the face", "here": "(001)-2×1 with rebonded SB steps, at two neighbouring rebonded atoms at a step's foot (bare Si and bare Si)"}, {"series": "addition to dangling bonds, as the reaction changes (crystal: Si; face: (001)-2×1 with rebonded SB steps; cover of the other sites: H; at two neighbouring rebonded atoms at a step's foot (bare Si and bare Si))", "what_changes": "the reaction", "here": "C₂H₂(g) → C₂H₂*"}, {"series": "addition to dangling bonds, as the cover of the other sites changes (reaction: C₂H₂(g) → C₂H₂*; crystal: Si; face: (001)-2×1 with rebonded SB steps; at two neighbouring rebonded atoms at a step's foot (bare Si and bare Si))", "what_changes": "the cover of the other sites", "here": "H"}, {"series": "addition to dangling bonds, as the site changes (reaction: C₂H₂(g) → C₂H₂*; crystal: Si; face: (001)-2×1 with rebonded SB steps; cover of the other sites: H)", "what_changes": "the site", "here": "at two neighbouring rebonded atoms at a step's foot (bare Si and bare Si)"}], "method": {"slab": "The slab has 7 atomic layers, and was built at the bulk's r²SCAN+rVV10 lattice constants. Its lowest two layers are held, as is the underside's ending of H. The top's reconstruction and cover were chosen, and weren't tested against others. For this record DFT relaxed all but the 128 held atoms of the slab's 294 (Si₂₀₄H₉₀), in a periodic cell of 15.37 by 30.75 Å at 90° (4.73 nm²) that is 22.5 Å high.", "dft": "Plane-wave PAW DFT in our DFT code, with a cutoff of 510 eV (around which the plane waves fade out), the single k-point (0.25, 0.25), Gaussian smearing of 0.02 eV and a dipole correction. Each gas is one molecule in a box, at the same cutoff. Structures were converged on r²SCAN+rVV10's own forces, to 0.03 eV/Å unless a doubt says otherwise, by our optimiser, in which a learned potential only chooses the next point. Each energy is then a single point with a search for lower electronic states, magnetic ones included. The values in HSE06-D3(BJ), rev-vdW-DF2, RPBE and ωB97M-V are such single points on r²SCAN+rVV10's structures, and not those methods' own minima or saddles. RPBE has no dispersion term, so can put a state that dispersion binds, as it does a large adsorbed molecule, far too high.", "search": "Paths were searched with the potential PET-MAD (PET-MAD-S 1.6, learned from r²SCAN without spin), with D3(BJ) added. From 1 choice of reacting atoms it relaxed 96 poses with the bonds half made, tried to climb from 3 of them to saddles, and drove the bonds from 10 other starts, and found 9 paths, repeats included. 4 of the lowest paths were then tried in DFT. The record gives one that runs downhill from the gas if there is one, and otherwise the lowest, preferring those without side reactions. Each saddle has a negative curvature in DFT, and was followed down on both sides. A lower path, or another reaction altogether, may exist. Any barrier between the gas and the path's start wasn't searched for in DFT.", "zero_point_terms": "They are harmonic, from the vibrations of 11 atoms at and around the reacting bonds, with all the others held. Each is for r²SCAN+rVV10's own states, and needn't suit a method whose value is between others."}, "known_errors": ["This sort of step missed our check against measurements. Against the measured activation energy of acetylene's sticking on Si(001), with zero-point terms added and the lowest of our mechanisms, r²SCAN+rVV10 was 0.50 eV too low (311% of its size). On the same structures the error was 0.48 eV (302%) in HSE06-D3(BJ), 0.41 eV (255%) in rev-vdW-DF2, 0.01 eV (6%) in RPBE. An apparent activation energy of sticking is only a rough measure of the saddle's energy from the gas.", "In 94 random steps of this kind, a second search with two to four times the tries found a path more than 0.1 eV lower, or one with no barrier, in 6, where barriers averaged 1.0 eV. Six slower ones hadn't ended, and neither search can find a mechanism that wasn't among its routes.", "On our structures, mostly of non-metals, VASP's single points repeated 133 of r²SCAN+rVV10's barriers to 0.008 eV on average (1% of their mean size), and 159 reaction energies to 0.012 eV (1%). A finer k-mesh moved such values by under 0.01 eV on average (under 1%), and by 0.17 eV at most.", "Energies are electronic ones, extrapolated to no smearing, with no zero-point, thermal or entropy terms and no spin–orbit coupling. They hold for this slab and coverage, and the slab's size wasn't varied for this case."], "doubts": ["Some of these results are doubtful; see the notes after them."], "reacting_bonds": {"site_and_mechanism": "one C atom bonds to each site", "bonds_to_form": ["C295–Si23", "C296–Si24"]}, "outcome": "One saddle was found on the path.", "values": [{"quantity": "barrier"}, {"quantity": "saddle's energy from the gas"}, {"quantity": "reverse barrier"}, {"quantity": "largest rise", "definition": "Each method's own largest rise from one state to a later one, between the reactants and the products, among the states that it calculated. In r²SCAN+rVV10 it's from the path's start to the saddle.", "eV": {"r²SCAN+rVV10": 0.06, "HSE06-D3(BJ)": 0.06, "rev-vdW-DF2": 0.0, "RPBE": 0.0, "ωB97M-V": 0.09}, "agreement": "The slab's 4 methods with dispersion span 0.09 eV.", "zero_point_term_to_add_eV": {"r²SCAN+rVV10": -0.04}}, {"quantity": "adsorption energy, with a bond of the step's already formed", "definition": "The energy of the path's start less that of the reactants apart. In that state Si23–C295 formed already, so the step has begun. Only places near the reacting sites were searched.", "eV": {"r²SCAN+rVV10": -1.03, "HSE06-D3(BJ)": -1.01, "rev-vdW-DF2": -0.89, "RPBE": -0.56, "ωB97M-V": -0.87}, "agreement": "The slab's 4 methods with dispersion agree on the sign, and span 0.16 eV, or 16% of r²SCAN+rVV10's value. RPBE, without dispersion, has the same sign as r²SCAN+rVV10.", "zero_point_term_to_add_eV": {"r²SCAN+rVV10": 0.04}}, {"quantity": "reaction energy", "definition": "The energy of the path's end less that of the reactants apart. It's negative where the step releases energy. The product is the minimum in which this path ends, and may not be the lowest.", "eV": {"r²SCAN+rVV10": -3.35, "HSE06-D3(BJ)": -3.41, "rev-vdW-DF2": -3.3, "RPBE": -2.85, "ωB97M-V": -3.53}, "agreement": "The slab's 4 methods with dispersion agree on the sign, and span 0.23 eV, or 7% of r²SCAN+rVV10's value. RPBE, without dispersion, has the same sign as r²SCAN+rVV10.", "zero_point_term_to_add_eV": {"r²SCAN+rVV10": 0.14}}], "notes": ["In the potential, 4 of the 9 paths that were found reached the product with no saddle.", "In rev-vdW-DF2 the atoms' moments differ much from r²SCAN+rVV10's in the saddle."], "states": {"about": "All of these are r²SCAN+rVV10's, unless a key names another method. An atom's number is its place in the cell, and a bonded neighbour is any atom within about 1.3 times the sum of the covalent radii, which at a saddle can be a mere contact. Energies count from the surface before the step, with any arriving gas far away. An imaginary wavenumber is from DFT's curvature along a direction that the optimiser's model gave, so its size is a lower limit. Stiff vibrations are the harmonic ones above 1300 cm⁻¹, of the atoms around the reacting bonds alone. Bader's charges are left out where their basins were doubtful, and on a slab with covalent bonds between like atoms, where their signs can mislead. Löwdin's are on another scale, and are too positive by the electrons that their orbitals miss, as their mean shows. Atoms' moments are Hirshfeld's. A slab's gap and edges are those of the whole thin slab at its k-points, surface states and underside included, so they aren't the material's own. Those points omit Γ, so they can overstate even the slab's gap, and serve only to compare states. Where a molecule has no bound empty level, its LUMO is a state of its box. The dipole is the whole cell's, and is positive where its positive end is on top.", "in_order": [{"state": "the surface before the step", "is": "a minimum", "bonded_neighbours_Å": {"Si23": "Si55 2.37, Si54 2.38, Si27 2.50", "Si24": "Si55 2.37, Si56 2.38, Si28 2.50"}, "loewdin_charges_e": {"Si23": 0.04, "Si24": 0.04, "mean of all atoms": 0.04}, "moments_muB": {"cell": 0.0, "Si24": -0.59, "Si23": 0.59}, "gap_eV": {"r²SCAN+rVV10": 1.2, "HSE06-D3(BJ)": 1.56}, "band_edges_from_the_vacuum_eV": {"r²SCAN+rVV10": {"highest_filled": -5.09, "lowest_empty": -3.89}, "HSE06-D3(BJ)": {"highest_filled": -5.27, "lowest_empty": -3.71}}, "dipole_e_Å": 0.45}, {"state": "the arriving gas", "is": "a molecule of C₂H₂", "stiff_vibrations_per_cm": [2062, 3416, 3518], "bonded_neighbours_Å": {"C295": "H298 1.06, C296 1.20", "C296": "H297 1.06, C295 1.20"}, "loewdin_charges_e": {"C295": -0.16, "C296": -0.16, "mean of all atoms": 0.05}, "homo_lumo_gap_eV": {"r²SCAN+rVV10": 7.35, "HSE06-D3(BJ)": 7.76}}, {"state": "the path's start", "is": "a minimum", "energy_eV": -1.03, "lengths_Å": {"C295–Si23": 1.9, "C296–Si24": 3.71}, "stiff_vibrations_per_cm": [1597, 3059, 3152], "bonded_neighbours_Å": {"Si23": "C295 1.90, Si55 2.38, Si54 2.40, Si27 2.52", "Si24": "Si55 2.37, Si56 2.39, Si28 2.50", "C295": "H298 1.09, C296 1.30, Si23 1.90", "C296": "H297 1.08, C295 1.30"}, "loewdin_charges_e": {"Si23": 0.36, "Si24": 0.02, "C295": -0.39, "C296": -0.12, "mean of all atoms": 0.04}, "moments_muB": {"cell": 0.0, "C296": 0.7, "Si24": -0.55}, "gap_eV": {"r²SCAN+rVV10": 1.24, "HSE06-D3(BJ)": 1.6}, "dipole_e_Å": 0.44}, {"state": "the saddle", "is": "a saddle", "lengths_Å": {"C295–Si23": 1.92, "C296–Si24": 3.14}, "imaginary_wavenumber_per_cm": 470, "stiff_vibrations_per_cm": [1597, 3023, 3276], "bonded_neighbours_Å": {"Si23": "C295 1.92, Si55 2.36, Si54 2.42, Si27 2.52", "Si24": "Si55 2.36, Si56 2.42, Si28 2.51", "C295": "H298 1.09, C296 1.29, Si23 1.92", "C296": "H297 1.08, C295 1.29"}, "loewdin_charges_e": {"Si23": 0.34, "Si24": 0.0, "C295": -0.37, "C296": -0.13, "mean of all atoms": 0.04}, "moments_muB": {"cell": 0.0, "C296": 0.5, "Si24": -0.4}, "gap_eV": {"r²SCAN+rVV10": 1.27, "HSE06-D3(BJ)": 1.67}, "dipole_e_Å": 0.56}, {"state": "the path's end", "is": "a minimum", "energy_eV": -3.35, "lengths_Å": {"C295–Si23": 1.91, "C296–Si24": 1.91}, "stiff_vibrations_per_cm": [1461, 3078, 3106], "bonded_neighbours_Å": {"Si23": "C295 1.91, Si55 2.35, Si54 2.46, Si27 2.51", "Si24": "C296 1.91, Si55 2.35, Si56 2.46, Si28 2.51", "C295": "H298 1.09, C296 1.36, Si23 1.91", "C296": "H297 1.09, C295 1.36, Si24 1.91"}, "loewdin_charges_e": {"Si23": 0.33, "Si24": 0.33, "C295": -0.35, "C296": -0.35, "mean of all atoms": 0.04}, "gap_eV": {"r²SCAN+rVV10": 1.4, "HSE06-D3(BJ)": 1.84}, "dipole_e_Å": 0.63}]}, "structures": {"about": "Positions in Å of the reacting groups and the atoms that hold them, with the vacuum along +z. The slab is periodic in its plane, so two bonded atoms may be printed a cell apart. The minima and saddles are r²SCAN+rVV10's.", "the saddle": "Si23 7.80 10.63 13.70; Si24 11.44 10.63 13.74; Si27 7.75 13.14 13.56; Si28 11.45 13.13 13.56; Si54 5.79 9.87 12.60; Si55 9.63 9.85 12.43; Si56 13.43 9.87 12.60; C295 8.19 10.06 15.49; C296 9.37 9.90 15.99; H297 10.44 9.85 16.08; H298 7.31 9.92 16.14", "the path's end": "Si23 7.94 10.63 13.73; Si24 11.28 10.63 13.73; Si27 7.77 13.13 13.56; Si28 11.45 13.13 13.56; Si54 5.85 9.86 12.69; Si55 9.61 9.89 12.24; Si56 13.37 9.86 12.69; C295 8.93 10.15 15.29; C296 10.29 10.15 15.29; H297 10.79 9.98 16.24; H298 8.42 9.98 16.24"}, "notes_on_the_results": {"doubts": ["One of the potential's lowest adsorbed complexes reacted as DFT relaxed it, by this step or another, so there may be a way with no barrier, or a deeper well before the saddle."]}, "run_times": ["relaxations with the learned potential PET-MAD and D3(BJ) (294 atoms): 71 s on 8 vCPUs (AMD EPYC).", "r²SCAN+rVV10 relaxation in our DFT code, with the learned potential PET-MAD choosing the steps, 6 runs (294 to 298 atoms): 147 to 2,292 s each on 16 vCPUs (AMD EPYC, Intel Xeon).", "a run of our DFT code that needed more memory, 7 runs (294 to 298 atoms): 133 to 1,036 s each on 16 vCPUs (AMD EPYC).", "r²SCAN+rVV10 single point in our DFT code, with a search for lower electronic states, 6 runs (294 to 298 atoms): 301 to 765 s each on 32 vCPUs (AMD EPYC, Intel Xeon).", "search for the step's paths with the learned potential PET-MAD and D3(BJ) (298 atoms): 1,821 s on 16 vCPUs (AMD EPYC).", "r²SCAN+rVV10 relaxation of a molecule in our DFT code, with the learned potential PET-MAD choosing the steps (4 atoms): 30 s on 8 vCPUs (AMD EPYC).", "r²SCAN+rVV10 single point of a molecule in our DFT code, with a search for lower electronic states (4 atoms): 27 s on 8 vCPUs (AMD EPYC).", "r²SCAN+rVV10 search for saddles and their ends in our DFT code, with the learned potential PET-MAD choosing the steps (298 atoms): 27,659 s on 16 vCPUs (AMD EPYC).", "r²SCAN+rVV10 single point in our DFT code, with a search for lower electronic states, 3 runs (298 atoms): 705 to 1,238 s each on 16 vCPUs (AMD EPYC).", "rev-vdW-DF2 single point of a molecule in our DFT code, with a search for lower electronic states (4 atoms): 10 s on 8 vCPUs (AMD EPYC).", "RPBE single point of a molecule in our DFT code, with a search for lower electronic states (4 atoms): 5 s on 8 vCPUs (AMD EPYC).", "HSE06-D3(BJ) single point of a molecule in our DFT code, with a search for lower electronic states (4 atoms): 11 s on 8 vCPUs (AMD EPYC).", "ωB97M-V single point of a molecule in our DFT code, with a search for lower electronic states (4 atoms): 32 s on 8 vCPUs (AMD EPYC).", "rev-vdW-DF2 single point in our DFT code, with a search for lower electronic states (294 atoms): 456 s on 16 vCPUs (AMD EPYC).", "RPBE single point in our DFT code, with a search for lower electronic states (294 atoms): 375 s on 16 vCPUs (AMD EPYC).", "HSE06-D3(BJ) single point in our DFT code, with a search for lower electronic states (294 atoms): 47 s on one H200.", "ωB97M-V single point in our DFT code, with a search for lower electronic states (294 atoms): 239 s on one H200.", "rev-vdW-DF2 single points on 3 structures in our DFT code, with a search for lower electronic states (298 atoms): 961 s on 32 vCPUs (AMD EPYC).", "RPBE single points on 3 structures in our DFT code, with a search for lower electronic states (298 atoms): 1,530 s on 16 vCPUs (AMD EPYC).", "HSE06-D3(BJ) single points on 3 structures in our DFT code, with a search for lower electronic states (298 atoms): 143 s on one H100.", "ωB97M-V single points on 3 structures in our DFT code, with a search for lower electronic states (298 atoms): 702 s on one H200.", "r²SCAN+rVV10 force constants by finite differences in our DFT code, 4 runs (294 to 298 atoms): 2,505 to 15,236 s each on 16 vCPUs (AMD EPYC, Intel Xeon 6975P-C).", "r²SCAN+rVV10 force constants by finite differences in our DFT code (4 atoms): 42 s on 8 vCPUs (AMD EPYC)."]}